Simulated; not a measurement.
{"formula": "KYRuH6", "space_group": "F-43m", "property": "band gap", "method": {"name": "HSE06, without phonons or spin–orbit coupling, but for the values that name the coupling", "program": "dft", "known_error": "In our tests on 13 compounds of Ru, Rh or Os without moments, to which it gave under 2.3 eV, HSE06's gap was always wider than the measured one, by 0.35 eV on average."}, "notes": ["If this gap lies between the filled and the empty d levels of Ru, excitations within that shell can absorb light far below it."], "structure": {"cell": {"a": 7.286}, "sites": [["K", "4a", 0, 0, 0], ["Y", "4b", 0.5, 0.5, 0.5], ["Ru", "4c", 0.25, 0.25, 0.25], ["H", "24g", 0.0154, 0.25, 0.25]], "relaxed_in": "r²SCAN", "starting_structure": "a calculated one, made by putting other elements into a structure from the Materials Project or the Crystallography Open Database and relaxing it with the learned potential PET-OMat"}, "values": {"band_gap_eV": 3.67, "gap_type": "indirect", "valence_top_at": "Γ", "conduction_bottom_at": "X", "least_direct_gap_eV": 3.74, "least_direct_gap_at": "X", "band_gap_with_spin_orbit_eV": 3.58}, "ground_state": {"method": "r²SCAN", "program": "dft", "energy_above_hull_meV_per_atom": 0, "band_gap_eV": 2.62, "magnetic_order": "none"}, "notes_on_the_results": {"notes": ["The gap with spin–orbit coupling is HSE06's, less the 0.09 eV that the coupling takes from the gap in r²SCAN on this structure."]}, "run_times": {"this_property": ["HSE06 single point with band energies (9 atoms, 5×5×5 k-mesh, bands at 3 k-points): 15 s on 16 vCPUs (AMD EPYC).", "r²SCAN+SOC single point with band energies (9 atoms, 5×5×5 k-mesh, with a search for the band edges over many further k-points): 14 s on 16 vCPUs (Intel Xeon).", "Together these used 7.7 vCPU-minutes.", "Of these, the runs added for a study of the band edges with spin–orbit coupling (methods run: r²SCAN+SOC) used 3.7 vCPU-minutes.", "A calculation may also rest on runs that weren't added for it."]}}